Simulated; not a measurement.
{"formula": "Y2Al3Si2", "space_group": "C2/m", "property": "plasma frequency and Fermi velocity", "method": {"name": "r²SCAN", "program": "The DFT code and BoltzTraP2 26.3.1", "known_error": "In our tests on 28 metals, its plasma frequencies missed the measured ones by 13% in the median and were mostly too high, most of all in the magnets Fe and FeSn, at 1.7 and 2.6 times the measured."}, "notes": ["BoltzTraP2 interpolated the bands from 432 irreducible k-points. The sums over the Fermi surface are at 300 K, without spin–orbit coupling. The plasma frequency is Drude's, unscreened. All electrons are taken to have one mean free path λ, which isn't calculated. Correlations that make electrons heavier are left out."], "structure": {"cell": {"a": 10.168, "b": 4.041, "c": 6.61, "beta": 101.09}, "sites": [["Y", "4i", 0.3797, 0, 0.6778], ["Al", "2a", 0, 0, 0], ["Al", "4i", 0.3066, 0, 0.1316], ["Si", "4i", 0.092, 0, 0.6414]], "relaxed_in": "r²SCAN", "starting_structure": "a measured one from the Crystallography Open Database"}, "values": {"plasma_frequency_eV": 4.27, "rms_fermi_velocity_1e5_m_per_s": 7.02, "resistivity_times_mean_free_path_1e-16_ohm_m2": 20.0, "lowest_plasma_frequency_eV": 3.85, "highest_plasma_frequency_eV": 4.58, "resistivity_times_mean_free_path_along_best_axis_1e-16_ohm_m2": 18.1, "resistivity_times_mean_free_path_along_worst_axis_1e-16_ohm_m2": 22.6}, "ground_state": {"method": "r²SCAN", "program": "dft", "energy_above_hull_meV_per_atom": 0, "magnetic_order": "none"}, "notes_on_the_results": {"notes": ["The plasma frequency is 4.58 eV at 26° from the normal to the bc plane, 4.34 along b and 3.85 at 26° from c, with a root mean square of 4.27.", "The resistivity times λ is 18.1 × 10⁻¹⁶ Ω m² at 28° from the normal to the bc plane, 19.8 along b and 22.6 at 28° from c, with a harmonic mean of 20.0."]}, "run_times": {"this_property": ["r²SCAN single point with band energies, 3 runs (7 atoms, 360 k-points): from 7 s (bands at 164 k-points) to 11 s (bands at 320 k-points) on 16 vCPUs, summing to 25 s.", "BoltzTraP2, band interpolation and Boltzmann transport, 2 runs (7 atoms, 5 bands): 5 s (164 irreducible k-points) and 5 s (432 irreducible k-points) on 4 vCPUs (AMD EPYC).", "Together these used 7.3 vCPU-minutes."]}}